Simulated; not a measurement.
{"material": "amorphous Y₀.₉Al₀.₁O₁.₂₉N₀.₁₄ on 4H-SiC", "family": "amorphous insulators on GaN and silicon carbide", "design": {"channel": "4H-SiC", "host": "Y", "guest": "Al", "share": 0.1, "nitrogen": 0.1}, "what": "one periodic stack of amorphous Y₀.₉Al₀.₁O₁.₂₉N₀.₁₄ and 4H-SiC(0001), with two interfaces", "formula": "Al4Y35C120H24N7O60Si120", "method": "Quenched from the melt with the learned potential PET-MAD, and partly relaxed in r²SCAN with the channel's inner planes held. The barriers use this stack's line-up, HSE06 edges for the channel, and dielectric-dependent PBE0 edges for the vibrating glass. The channel is two mirrored halves, whose backs are capped with hydrogen and face each other across a gap.", "check_against_measurements": {"summary": "Barriers for holes were compared with 18 photoemission values from three groups, mostly of simple oxides on GaN. A change of insulator within one group's values was 0.63 eV off, against 1.03 eV for predicting no change, but among the metal oxides alone it was hardly better than predicting no change. Barriers for electrons failed the same check (1.6 eV off, no better than no change), and oxynitrides, the interface's own dipole and the other properties are unchecked.", "properties": {"barrier for holes": {"bar": "missed, with an error in a change of 0.63 eV, where 0.5 was allowed and predicting no change gives 1.03", "least_change_taken_as_resolved": "0.65 eV"}}, "failed": {"barrier for electrons": "an error in a change of 1.63 eV, against a bar of 0.50 and 1.60 for predicting no change"}}, "known_limit": "Against 12 measured cases on GaN and SiC, ten of this method's conduction edges were within about 0.8 eV, as often high as low. MgO's was about 3 eV too low, and that of an oxide of Al and Ti 1.5 eV too high. So a change in the barrier for electrons between insulators was no better than predicting none.", "caveats": ["By our own rule, a cell is partly crystallised if its cations' strongest Bragg peak is over half a perfect crystal's. Glassy ones have 0.15 to 0.4 of it, and some lie between.", "The hybrid's gaps of these glasses can miss those of real films by about 2 eV either way. Silica's is 9.9 eV against a measured 8.9 (Afanas'ev and Stesmans, 2000), and MgO's barriers on GaN are 2.3 eV for holes and 0.1 for electrons, against a measured 1.2 and 2.8 (Supardan and colleagues, 2019)."], "quench_ps": 13.8, "partly_crystallised": false, "strongest_bragg_peak_of_the_cations": 0.382, "barriers_ev": {"electrons": -0.154, "holes": 1.39}, "r2scan_gap_at_one_k_point_ev": 1.259, "largest_force_left_ev_angstrom": 0.122, "structure_from_learned_potential": {"lattice_angstrom": [[9.228, 5.328, 0.0], [-9.228, 5.328, 0.0], [0.0, 0.0, 45.332]], "sites_fractional": [["Si", 0.9989, 0.4989, 0.6065], ["Si", 0.1671, 0.8292, 0.6048], ["Si", 0.0054, 0.0095, 0.605], ["Si", 0.1724, 0.3388, 0.6052], ["Si", 0.3426, 0.67, 0.6033], ["Si", 0.3333, 0.169, 0.6056], ["Si", 0.5067, 0.5054, 0.604], ["Si", 0.6685, 0.8423, 0.6072], ["Si", 0.495, 0.9991, 0.6046], ["Si", 0.6656, 0.3292, 0.6049], ["Si", 0.838, 0.6747, 0.6043], ["Si", 0.8349, 0.1688, 0.6045], ["C", 0.1686, 0.6639, 0.5914], ["C", 0.3305, 0.0009, 0.5911], ["C", 0.171, 0.1728, 0.5907], ["C", 0.3383, 0.5018, 0.5903], ["C", 0.5033, 0.8382, 0.5902], ["C", 0.5011, 0.3346, 0.5913], ["C", 0.6703, 0.6741, 0.5912], ["C", 0.8353, 0.0029, 0.5911], ["C", 0.6659, 0.1646, 0.5907], ["C", 0.8339, 0.5019, 0.5919], ["C", 0.005, 0.8391, 0.5912], ["C", 0.0026, 0.3357, 0.5915], ["Si", 0.1666, 0.6658, 0.5494], ["Si", 0.3325, 0.0001, 0.5492], ["Si", 0.1674, 0.1677, 0.5491], ["Si", 0.334, 0.4999, 0.5488], ["Si", 0.5011, 0.8345, 0.549], ["Si", 0.5, 0.3335, 0.5493], ["Si", 0.6672, 0.6684, 0.5494], ["Si", 0.8331, 0.0, 0.5494], ["Si", 0.6664, 0.166, 0.5491], ["Si", 0.8335, 0.5002, 0.5496], ["Si", 0.001, 0.8346, 0.5493], ["Si", 0.0005, 0.3338, 0.5495], ["C", 0.1667, 0.5, 0.5352], ["C", 0.3333, 0.8333, 0.5352], ["C", 0.1667, 1.0, 0.5352], ["C", 0.3333, 0.3333, 0.5352], ["C", 0.5, 0.6667, 0.5352], ["C", 0.5, 0.1667, 0.5352], ["C", 0.6667, 0.5, 0.5352], ["C", 0.8333, 0.8333, 0.5352], ["C", 0.6667, 1.0, 0.5352], ["C", 0.8333, 0.3333, 0.5352], ["C", 0.0, 0.6667, 0.5352], ["C", 0.0, 0.1667, 0.5352], ["Si", 0.1667, 0.5, 0.4934], ["Si", 0.3333, 0.8333, 0.4934], ["Si", 0.1667, 1.0, 0.4934], ["Si", 0.3333, 0.3333, 0.4934], ["Si", 0.5, 0.6667, 0.4934], ["Si", 0.5, 0.1667, 0.4934], ["Si", 0.6667, 0.5, 0.4934], ["Si", 0.8333, 0.8333, 0.4934], ["Si", 0.6667, 1.0, 0.4934], ["Si", 0.8333, 0.3333, 0.4934], ["Si", 0.0, 0.6667, 0.4934], ["Si", 0.0, 0.1667, 0.4934], ["C", 0.1667, 0.6667, 0.4795], ["C", 0.3333, 0.0, 0.4795], ["C", 0.1667, 0.1667, 0.4795], ["C", 0.3333, 0.5, 0.4795], ["C", 0.5, 0.8333, 0.4795], ["C", 0.5, 0.3333, 0.4795], ["C", 0.6667, 0.6667, 0.4795], ["C", 0.8333, 0.0, 0.4795], ["C", 0.6667, 0.1667, 0.4795], ["C", 0.8333, 0.5, 0.4795], ["C", 0.0, 0.8333, 0.4795], ["C", 0.0, 0.3333, 0.4795], ["Si", 0.1667, 0.6667, 0.4379], ["Si", 0.3333, 0.0, 0.4379], ["Si", 0.1667, 0.1667, 0.4379], ["Si", 0.3333, 0.5, 0.4379], ["Si", 0.5, 0.8333, 0.4379], ["Si", 0.5, 0.3333, 0.4379], ["Si", 0.6667, 0.6667, 0.4379], ["Si", 0.8333, 0.0, 0.4379], ["Si", 0.6667, 0.1667, 0.4379], ["Si", 0.8333, 0.5, 0.4379], ["Si", 0.0, 0.8333, 0.4379], ["Si", 0.0, 0.3333, 0.4379], ["C", 1.0, 0.5, 0.4241], ["C", 0.1667, 0.8333, 0.4241], ["C", 0.0, 0.0, 0.4241], ["C", 0.1667, 0.3333, 0.4241], ["C", 0.3333, 0.6667, 0.4241], ["C", 0.3333, 0.1667, 0.4241], ["C", 0.5, 0.5, 0.4241], ["C", 0.6667, 0.8333, 0.4241], ["C", 0.5, 1.0, 0.4241], ["C", 0.6667, 0.3333, 0.4241], ["C", 0.8333, 0.6667, 0.4241], ["C", 0.8333, 0.1667, 0.4241], ["Si", 1.0, 0.5, 0.3824], ["Si", 0.1667, 0.8333, 0.3824], ["Si", 0.0, 0.0, 0.3824], ["Si", 0.1667, 0.3333, 0.3824], ["Si", 0.3333, 0.6667, 0.3824], ["Si", 0.3333, 0.1667, 0.3824], ["Si", 0.5, 0.5, 0.3824], ["Si", 0.6667, 0.8333, 0.3824], ["Si", 0.5, 1.0, 0.3824], ["Si", 0.6667, 0.3333, 0.3824], ["Si", 0.8333, 0.6667, 0.3824], ["Si", 0.8333, 0.1667, 0.3824], ["C", 0.1667, 0.6667, 0.3684], ["C", 0.3333, 0.0, 0.3684], ["C", 0.1667, 0.1667, 0.3684], ["C", 0.3333, 0.5, 0.3684], ["C", 0.5, 0.8333, 0.3684], ["C", 0.5, 0.3333, 0.3684], ["C", 0.6667, 0.6667, 0.3684], ["C", 0.8333, 0.0, 0.3684], ["C", 0.6667, 0.1667, 0.3684], ["C", 0.8333, 0.5, 0.3684], ["C", 0.0, 0.8333, 0.3684], ["C", 0.0, 0.3333, 0.3684], ["H", 0.1667, 0.6667, 0.3448], ["H", 0.3333, 0.0, 0.3448], ["H", 0.1667, 0.1667, 0.3448], ["H", 0.3333, 0.5, 0.3448], ["H", 0.5, 0.8333, 0.3448], ["H", 0.5, 0.3333, 0.3448], ["H", 0.6667, 0.6667, 0.3448], ["H", 0.8333, 0.0, 0.3448], ["H", 0.6667, 0.1667, 0.3448], ["H", 0.8333, 0.5, 0.3448], ["H", 0.0, 0.8333, 0.3448], ["H", 0.0, 0.3333, 0.3448], ["Si", 0.0024, 0.5034, 0.0005], ["Si", 0.1661, 0.8339, 0.0008], ["Si", 0.0008, 0.0061, 0.9991], ["Si", 0.1622, 0.3366, 0.9998], ["Si", 0.3302, 0.6696, 0.0002], ["Si", 0.3269, 0.1658, 0.0006], ["Si", 0.4978, 0.5027, 0.997], ["Si", 0.6661, 0.8438, 0.9963], ["Si", 0.4982, 0.0059, 0.9997], ["Si", 0.6649, 0.3331, 0.0079], ["Si", 0.8334, 0.6722, 0.9963], ["Si", 0.8339, 0.1703, 0.0025], ["C", 0.1643, 0.6679, 0.0151], ["C", 0.3311, 0.0023, 0.0144], ["C", 0.165, 0.1711, 0.0143], ["C", 0.3332, 0.5014, 0.0131], ["C", 0.4994, 0.8378, 0.0133], ["C", 0.4979, 0.3355, 0.0128], ["C", 0.6658, 0.6711, 0.0104], ["C", 0.8328, 0.0026, 0.0138], ["C", 0.6667, 0.1685, 0.0158], ["C", 0.8324, 0.5043, 0.0124], ["C", 0.9974, 0.8347, 0.0127], ["C", 0.9986, 0.3371, 0.0149], ["Si", 0.1668, 0.667, 0.0559], ["Si", 0.3325, 0.9996, 0.0556], ["Si", 0.1658, 0.167, 0.0555], ["Si", 0.3339, 0.5005, 0.0549], ["Si", 0.5002, 0.8339, 0.0548], ["Si", 0.4988, 0.334, 0.056], ["Si", 0.6665, 0.6684, 0.0539], ["Si", 0.833, 0.9996, 0.0553], ["Si", 0.6665, 0.166, 0.057], ["Si", 0.834, 0.502, 0.0558], ["Si", 0.9989, 0.8335, 0.0548], ["Si", 0.0006, 0.3341, 0.056], ["C", 0.1667, 0.5, 0.0693], ["C", 0.3333, 0.8333, 0.0693], ["C", 0.1667, 1.0, 0.0693], ["C", 0.3333, 0.3333, 0.0693], ["C", 0.5, 0.6667, 0.0693], ["C", 0.5, 0.1667, 0.0693], ["C", 0.6667, 0.5, 0.0693], ["C", 0.8333, 0.8333, 0.0693], ["C", 0.6667, 1.0, 0.0693], ["C", 0.8333, 0.3333, 0.0693], ["C", 0.0, 0.6667, 0.0693], ["C", 0.0, 0.1667, 0.0693], ["Si", 0.1667, 0.5, 0.1111], ["Si", 0.3333, 0.8333, 0.1111], ["Si", 0.1667, 1.0, 0.1111], ["Si", 0.3333, 0.3333, 0.1111], ["Si", 0.5, 0.6667, 0.1111], ["Si", 0.5, 0.1667, 0.1111], ["Si", 0.6667, 0.5, 0.1111], ["Si", 0.8333, 0.8333, 0.1111], ["Si", 0.6667, 1.0, 0.1111], ["Si", 0.8333, 0.3333, 0.1111], ["Si", 0.0, 0.6667, 0.1111], ["Si", 0.0, 0.1667, 0.1111], ["C", 0.1667, 0.6667, 0.125], ["C", 0.3333, 0.0, 0.125], ["C", 0.1667, 0.1667, 0.125], ["C", 0.3333, 0.5, 0.125], ["C", 0.5, 0.8333, 0.125], ["C", 0.5, 0.3333, 0.125], ["C", 0.6667, 0.6667, 0.125], ["C", 0.8333, 0.0, 0.125], ["C", 0.6667, 0.1667, 0.125], ["C", 0.8333, 0.5, 0.125], ["C", 0.0, 0.8333, 0.125], ["C", 0.0, 0.3333, 0.125], ["Si", 0.1667, 0.6667, 0.1666], ["Si", 0.3333, 0.0, 0.1666], ["Si", 0.1667, 0.1667, 0.1666], ["Si", 0.3333, 0.5, 0.1666], ["Si", 0.5, 0.8333, 0.1666], ["Si", 0.5, 0.3333, 0.1666], ["Si", 0.6667, 0.6667, 0.1666], ["Si", 0.8333, 0.0, 0.1666], ["Si", 0.6667, 0.1667, 0.1666], ["Si", 0.8333, 0.5, 0.1666], ["Si", 0.0, 0.8333, 0.1666], ["Si", 0.0, 0.3333, 0.1666], ["C", 1.0, 0.5, 0.1804], ["C", 0.1667, 0.8333, 0.1804], ["C", 0.0, 0.0, 0.1804], ["C", 0.1667, 0.3333, 0.1804], ["C", 0.3333, 0.6667, 0.1804], ["C", 0.3333, 0.1667, 0.1804], ["C", 0.5, 0.5, 0.1804], ["C", 0.6667, 0.8333, 0.1804], ["C", 0.5, 1.0, 0.1804], ["C", 0.6667, 0.3333, 0.1804], ["C", 0.8333, 0.6667, 0.1804], ["C", 0.8333, 0.1667, 0.1804], ["Si", 1.0, 0.5, 0.2222], ["Si", 0.1667, 0.8333, 0.2222], ["Si", 0.0, 0.0, 0.2222], ["Si", 0.1667, 0.3333, 0.2222], ["Si", 0.3333, 0.6667, 0.2222], ["Si", 0.3333, 0.1667, 0.2222], ["Si", 0.5, 0.5, 0.2222], ["Si", 0.6667, 0.8333, 0.2222], ["Si", 0.5, 1.0, 0.2222], ["Si", 0.6667, 0.3333, 0.2222], ["Si", 0.8333, 0.6667, 0.2222], ["Si", 0.8333, 0.1667, 0.2222], ["C", 0.1667, 0.6667, 0.2361], ["C", 0.3333, 0.0, 0.2361], ["C", 0.1667, 0.1667, 0.2361], ["C", 0.3333, 0.5, 0.2361], ["C", 0.5, 0.8333, 0.2361], ["C", 0.5, 0.3333, 0.2361], ["C", 0.6667, 0.6667, 0.2361], ["C", 0.8333, 0.0, 0.2361], ["C", 0.6667, 0.1667, 0.2361], ["C", 0.8333, 0.5, 0.2361], ["C", 0.0, 0.8333, 0.2361], ["C", 0.0, 0.3333, 0.2361], ["H", 0.1667, 0.6667, 0.2597], ["H", 0.3333, 0.0, 0.2597], ["H", 0.1667, 0.1667, 0.2597], ["H", 0.3333, 0.5, 0.2597], ["H", 0.5, 0.8333, 0.2597], ["H", 0.5, 0.3333, 0.2597], ["H", 0.6667, 0.6667, 0.2597], ["H", 0.8333, 0.0, 0.2597], ["H", 0.6667, 0.1667, 0.2597], ["H", 0.8333, 0.5, 0.2597], ["H", 0.0, 0.8333, 0.2597], ["H", 0.0, 0.3333, 0.2597], ["O", 0.1237, 0.5871, 0.8893], ["Y", 0.6457, 0.4804, 0.921], ["O", 0.2485, 0.7954, 0.705], ["Al", 0.6649, 0.0325, 0.9464], ["N", 0.1923, 0.2729, 0.7088], ["O", 0.4926, 0.49, 0.9605], ["O", 0.1693, 0.8089, 0.6411], ["Y", 0.1943, 0.8374, 0.8054], ["O", 0.8519, 0.7396, 0.7529], ["O", 0.0719, 0.4582, 0.7027], ["Y", 0.0116, 0.2562, 0.6745], ["O", 0.9615, 0.334, 0.8492], ["O", 0.8727, 0.5569, 0.7106], ["N", 0.6718, 0.8678, 0.9584], ["O", 0.3404, 0.4797, 0.9076], ["O", 0.4822, 0.0588, 0.7], ["O", 0.0467, 0.2374, 0.9035], ["Y", 0.1831, 0.4047, 0.8698], ["N", 0.6616, 0.8506, 0.6456], ["Y", 0.3645, 0.3481, 0.6737], ["Al", 0.526, 0.6713, 0.6619], ["Y", 0.19, 0.1921, 0.8032], ["O", 0.0127, 0.0296, 0.6406], ["O", 0.4199, 0.8687, 0.9083], ["O", 0.6587, 0.314, 0.6404], ["Y", 0.6463, 0.5793, 0.7297], ["N", 0.4417, 0.226, 0.904], ["Y", 0.1204, 0.9912, 0.8672], ["Y", 0.0515, 0.4861, 0.795], ["O", 0.0017, 0.6188, 0.8251], ["Y", 0.5335, 0.0936, 0.8802], ["Y", 0.0475, 0.6687, 0.9297], ["O", 0.8348, 0.1718, 0.6409], ["O", 0.6634, 0.7634, 0.8126], ["O", 0.63, 0.2687, 0.8475], ["Y", 0.7823, 0.1279, 0.7539], ["Al", 0.9083, 0.4189, 0.7194], ["O", 0.9172, 0.3778, 0.7564], ["O", 0.6128, 0.9396, 0.8573], ["O", 0.8212, 0.1739, 0.9664], ["O", 0.418, 0.0035, 0.7954], ["N", 0.5566, 0.3765, 0.7015], ["Y", 0.4289, 0.5579, 0.8021], ["Y", 0.401, 0.9454, 0.744], ["O", 0.4313, 0.5542, 0.8523], ["O", 0.4371, 0.3353, 0.8073], ["Y", 0.7426, 0.4969, 0.6676], ["O", 0.9962, 0.4944, 0.6431], ["O", 0.6596, 0.6912, 0.9113], ["Y", 0.8682, 0.8691, 0.9302], ["Y", 0.465, 0.6873, 0.9324], ["O", 0.7302, 0.1418, 0.7999], ["Y", 0.0525, 0.7532, 0.7321], ["O", 0.2974, 0.9364, 0.8561], ["O", 0.3362, 0.7149, 0.8182], ["N", 0.2052, 0.2196, 0.8513], ["Y", 0.2818, 0.9811, 0.6714], ["Y", 0.3326, 0.0058, 0.9367], ["Y", 0.32, 0.7534, 0.867], ["O", 0.4687, 0.5618, 0.7552], ["Y", 0.9482, 0.3258, 0.9329], ["O", 0.84, 0.6697, 0.9591], ["Y", 0.2598, 0.2834, 0.9316], ["O", 0.581, 0.9186, 0.7574], ["O", 0.1589, 0.6864, 0.7673], ["O", 0.8811, 0.9269, 0.8771], ["O", 0.3296, 0.1694, 0.6423], ["Y", 0.8512, 0.1116, 0.8693], ["Y", 0.6654, 0.726, 0.863], ["O", 0.0813, 0.8763, 0.9114], ["O", 0.005, 0.0144, 0.9636], ["O", 0.8444, 0.4639, 0.9124], ["O", 0.9585, 0.0772, 0.7721], ["Y", 0.0658, 0.0656, 0.7294], ["O", 0.8711, 0.0508, 0.7017], ["O", 0.3168, 0.663, 0.9651], ["O", 0.171, 0.8295, 0.965], ["O", 0.3827, 0.5774, 0.6896], ["O", 0.4754, 0.993, 0.6407], ["O", 0.0002, 0.5035, 0.9647], ["O", 0.6904, 0.5342, 0.8698], ["Y", 0.8664, 0.8692, 0.6706], ["O", 0.3192, 0.1672, 0.965], ["O", 0.6712, 0.6761, 0.6878], ["O", 0.7343, 0.1245, 0.9105], ["Y", 0.8737, 0.8612, 0.7904], ["O", 0.0651, 0.944, 0.8191], ["Y", 0.5772, 0.2283, 0.7983], ["Y", 0.5645, 0.9145, 0.8077], ["Y", 0.46, 0.35, 0.858], ["O", 0.1411, 0.3338, 0.9641], ["O", 0.0684, 0.9154, 0.6974], ["Y", 0.1957, 0.6344, 0.6687], ["O", 0.1841, 0.3477, 0.6416], ["O", 0.768, 0.2564, 0.7035], ["O", 0.2011, 0.4021, 0.7892], ["O", 0.5175, 0.5173, 0.641], ["O", 0.1785, 0.9652, 0.7589], ["O", 0.3677, 0.6714, 0.6392], ["O", 0.8459, 0.6896, 0.6403], ["Al", 0.5905, 0.2375, 0.7132], ["Y", 0.6532, 0.0425, 0.6692], ["N", 0.5155, 0.0384, 0.9634], ["Y", 0.2628, 0.4795, 0.7308], ["Y", 0.8698, 0.4765, 0.8615], ["O", 0.5846, 0.1938, 0.7508]]}, "structure_after_r2scan": {"lattice_angstrom": [[9.228, 5.328, 0.0], [-9.228, 5.328, 0.0], [0.0, 0.0, 45.332]], "sites_fractional": [["Si", 0.9976, 0.4976, 0.6061], ["Si", 0.1672, 0.8267, 0.6051], ["Si", 0.004, 0.0073, 0.6052], ["Si", 0.173, 0.3378, 0.6049], ["Si", 0.3418, 0.6682, 0.6036], ["Si", 0.3321, 0.1644, 0.6052], ["Si", 0.5046, 0.5022, 0.6033], ["Si", 0.6674, 0.8374, 0.607], ["Si", 0.4964, 0.9979, 0.6046], ["Si", 0.6637, 0.3278, 0.6042], ["Si", 0.836, 0.6696, 0.6039], ["Si", 0.8344, 0.1672, 0.6048], ["C", 0.168, 0.662, 0.5914], ["C", 0.331, 0.998, 0.5911], ["C", 0.1698, 0.1699, 0.5909], ["C", 0.3375, 0.501, 0.59], ["C", 0.5028, 0.836, 0.5904], ["C", 0.499, 0.3317, 0.5909], ["C", 0.6695, 0.6707, 0.5909], ["C", 0.8345, 0.0009, 0.5914], ["C", 0.6663, 0.1637, 0.5907], ["C", 0.8328, 0.4993, 0.5913], ["C", 0.004, 0.8368, 0.5917], ["C", 0.002, 0.334, 0.5918], ["Si", 0.1667, 0.6654, 0.5494], ["Si", 0.3326, 0.9995, 0.5493], ["Si", 0.1672, 0.1672, 0.5492], ["Si", 0.3338, 0.4999, 0.5487], ["Si", 0.501, 0.8341, 0.5491], ["Si", 0.4993, 0.3328, 0.5491], ["Si", 0.6672, 0.668, 0.5492], ["Si", 0.8329, 0.9996, 0.5495], ["Si", 0.6665, 0.1656, 0.5491], ["Si", 0.8333, 0.4997, 0.5493], ["Si", 0.001, 0.8344, 0.5495], ["Si", 0.0004, 0.3335, 0.5496], ["C", 0.1667, 0.5, 0.5352], ["C", 0.3333, 0.8333, 0.5352], ["C", 0.1667, 1.0, 0.5352], ["C", 0.3333, 0.3333, 0.5352], ["C", 0.5, 0.6667, 0.5352], ["C", 0.5, 0.1667, 0.5352], ["C", 0.6667, 0.5, 0.5352], ["C", 0.8333, 0.8333, 0.5352], ["C", 0.6667, 1.0, 0.5352], ["C", 0.8333, 0.3333, 0.5352], ["C", 0.0, 0.6667, 0.5352], ["C", 0.0, 0.1667, 0.5352], ["Si", 0.1667, 0.5, 0.4934], ["Si", 0.3333, 0.8333, 0.4934], ["Si", 0.1667, 1.0, 0.4934], ["Si", 0.3333, 0.3333, 0.4934], ["Si", 0.5, 0.6667, 0.4934], ["Si", 0.5, 0.1667, 0.4934], ["Si", 0.6667, 0.5, 0.4934], ["Si", 0.8333, 0.8333, 0.4934], ["Si", 0.6667, 1.0, 0.4934], ["Si", 0.8333, 0.3333, 0.4934], ["Si", 0.0, 0.6667, 0.4934], ["Si", 0.0, 0.1667, 0.4934], ["C", 0.1667, 0.6667, 0.4795], ["C", 0.3333, 0.0, 0.4795], ["C", 0.1667, 0.1667, 0.4795], ["C", 0.3333, 0.5, 0.4795], ["C", 0.5, 0.8333, 0.4795], ["C", 0.5, 0.3333, 0.4795], ["C", 0.6667, 0.6667, 0.4795], ["C", 0.8333, 0.0, 0.4795], ["C", 0.6667, 0.1667, 0.4795], ["C", 0.8333, 0.5, 0.4795], ["C", 0.0, 0.8333, 0.4795], ["C", 0.0, 0.3333, 0.4795], ["Si", 0.1667, 0.6667, 0.4379], ["Si", 0.3333, 0.0, 0.4379], ["Si", 0.1667, 0.1667, 0.4379], ["Si", 0.3333, 0.5, 0.4379], ["Si", 0.5, 0.8333, 0.4379], ["Si", 0.5, 0.3333, 0.4379], ["Si", 0.6667, 0.6667, 0.4379], ["Si", 0.8333, 0.0, 0.4379], ["Si", 0.6667, 0.1667, 0.4379], ["Si", 0.8333, 0.5, 0.4379], ["Si", 0.0, 0.8333, 0.4379], ["Si", 0.0, 0.3333, 0.4379], ["C", 1.0, 0.5, 0.4241], ["C", 0.1667, 0.8333, 0.4241], ["C", 0.0, 0.0, 0.4241], ["C", 0.1667, 0.3333, 0.4241], ["C", 0.3333, 0.6667, 0.4241], ["C", 0.3333, 0.1667, 0.4241], ["C", 0.5, 0.5, 0.4241], ["C", 0.6667, 0.8333, 0.4241], ["C", 0.5, 1.0, 0.4241], ["C", 0.6667, 0.3333, 0.4241], ["C", 0.8333, 0.6667, 0.4241], ["C", 0.8333, 0.1667, 0.4241], ["Si", 1.0, 0.5, 0.3824], ["Si", 0.1667, 0.8333, 0.3824], ["Si", 0.0, 0.0, 0.3824], ["Si", 0.1667, 0.3333, 0.3824], ["Si", 0.3333, 0.6667, 0.3824], ["Si", 0.3333, 0.1667, 0.3824], ["Si", 0.5, 0.5, 0.3824], ["Si", 0.6667, 0.8333, 0.3824], ["Si", 0.5, 1.0, 0.3824], ["Si", 0.6667, 0.3333, 0.3824], ["Si", 0.8333, 0.6667, 0.3824], ["Si", 0.8333, 0.1667, 0.3824], ["C", 0.1667, 0.6667, 0.3684], ["C", 0.3333, 0.0, 0.3684], ["C", 0.1667, 0.1667, 0.3684], ["C", 0.3333, 0.5, 0.3684], ["C", 0.5, 0.8333, 0.3684], ["C", 0.5, 0.3333, 0.3684], ["C", 0.6667, 0.6667, 0.3684], ["C", 0.8333, 0.0, 0.3684], ["C", 0.6667, 0.1667, 0.3684], ["C", 0.8333, 0.5, 0.3684], ["C", 0.0, 0.8333, 0.3684], ["C", 0.0, 0.3333, 0.3684], ["H", 0.1667, 0.6667, 0.3448], ["H", 0.3333, 0.0, 0.3448], ["H", 0.1667, 0.1667, 0.3448], ["H", 0.3333, 0.5, 0.3448], ["H", 0.5, 0.8333, 0.3448], ["H", 0.5, 0.3333, 0.3448], ["H", 0.6667, 0.6667, 0.3448], ["H", 0.8333, 0.0, 0.3448], ["H", 0.6667, 0.1667, 0.3448], ["H", 0.8333, 0.5, 0.3448], ["H", 0.0, 0.8333, 0.3448], ["H", 0.0, 0.3333, 0.3448], ["Si", 0.0009, 0.4976, 0.0009], ["Si", 0.1628, 0.8284, 0.001], ["Si", 0.0012, 0.003, 0.9982], ["Si", 0.1623, 0.3334, 0.9993], ["Si", 0.3296, 0.6663, 1.0], ["Si", 0.3286, 0.1621, 0.0002], ["Si", 0.4983, 0.5002, 0.9976], ["Si", 0.6647, 0.8381, 0.9959], ["Si", 0.4976, 0.0009, 0.9986], ["Si", 0.6649, 0.3307, 0.0077], ["Si", 0.8312, 0.668, 0.9966], ["Si", 0.8338, 0.1671, 0.0016], ["C", 0.1635, 0.664, 0.015], ["C", 0.3305, 0.9979, 0.0139], ["C", 0.1657, 0.168, 0.0135], ["C", 0.3324, 0.4986, 0.0129], ["C", 0.4988, 0.8342, 0.013], ["C", 0.4977, 0.3326, 0.013], ["C", 0.6655, 0.6682, 0.0109], ["C", 0.8328, 0.9996, 0.0131], ["C", 0.6658, 0.1653, 0.015], ["C", 0.8321, 0.5016, 0.0126], ["C", 0.9961, 0.8322, 0.0126], ["C", 0.9983, 0.3325, 0.0148], ["Si", 0.1667, 0.6662, 0.0558], ["Si", 0.3325, 0.9987, 0.0553], ["Si", 0.1658, 0.1664, 0.0551], ["Si", 0.3336, 0.4999, 0.0548], ["Si", 0.4999, 0.8333, 0.0546], ["Si", 0.4989, 0.3333, 0.056], ["Si", 0.6665, 0.668, 0.054], ["Si", 0.8333, 0.9993, 0.0548], ["Si", 0.6663, 0.1655, 0.0566], ["Si", 0.8337, 0.5013, 0.0559], ["Si", 0.9984, 0.8332, 0.0547], ["Si", 0.0005, 0.3331, 0.0559], ["C", 0.1667, 0.5, 0.0693], ["C", 0.3333, 0.8333, 0.0693], ["C", 0.1667, 1.0, 0.0693], ["C", 0.3333, 0.3333, 0.0693], ["C", 0.5, 0.6667, 0.0693], ["C", 0.5, 0.1667, 0.0693], ["C", 0.6667, 0.5, 0.0693], ["C", 0.8333, 0.8333, 0.0693], ["C", 0.6667, 1.0, 0.0693], ["C", 0.8333, 0.3333, 0.0693], ["C", 0.0, 0.6667, 0.0693], ["C", 0.0, 0.1667, 0.0693], ["Si", 0.1667, 0.5, 0.1111], ["Si", 0.3333, 0.8333, 0.1111], ["Si", 0.1667, 1.0, 0.1111], ["Si", 0.3333, 0.3333, 0.1111], ["Si", 0.5, 0.6667, 0.1111], ["Si", 0.5, 0.1667, 0.1111], ["Si", 0.6667, 0.5, 0.1111], ["Si", 0.8333, 0.8333, 0.1111], ["Si", 0.6667, 1.0, 0.1111], ["Si", 0.8333, 0.3333, 0.1111], ["Si", 0.0, 0.6667, 0.1111], ["Si", 0.0, 0.1667, 0.1111], ["C", 0.1667, 0.6667, 0.125], ["C", 0.3333, 0.0, 0.125], ["C", 0.1667, 0.1667, 0.125], ["C", 0.3333, 0.5, 0.125], ["C", 0.5, 0.8333, 0.125], ["C", 0.5, 0.3333, 0.125], ["C", 0.6667, 0.6667, 0.125], ["C", 0.8333, 0.0, 0.125], ["C", 0.6667, 0.1667, 0.125], ["C", 0.8333, 0.5, 0.125], ["C", 0.0, 0.8333, 0.125], ["C", 0.0, 0.3333, 0.125], ["Si", 0.1667, 0.6667, 0.1666], ["Si", 0.3333, 0.0, 0.1666], ["Si", 0.1667, 0.1667, 0.1666], ["Si", 0.3333, 0.5, 0.1666], ["Si", 0.5, 0.8333, 0.1666], ["Si", 0.5, 0.3333, 0.1666], ["Si", 0.6667, 0.6667, 0.1666], ["Si", 0.8333, 0.0, 0.1666], ["Si", 0.6667, 0.1667, 0.1666], ["Si", 0.8333, 0.5, 0.1666], ["Si", 0.0, 0.8333, 0.1666], ["Si", 0.0, 0.3333, 0.1666], ["C", 1.0, 0.5, 0.1804], ["C", 0.1667, 0.8333, 0.1804], ["C", 0.0, 0.0, 0.1804], ["C", 0.1667, 0.3333, 0.1804], ["C", 0.3333, 0.6667, 0.1804], ["C", 0.3333, 0.1667, 0.1804], ["C", 0.5, 0.5, 0.1804], ["C", 0.6667, 0.8333, 0.1804], ["C", 0.5, 1.0, 0.1804], ["C", 0.6667, 0.3333, 0.1804], ["C", 0.8333, 0.6667, 0.1804], ["C", 0.8333, 0.1667, 0.1804], ["Si", 1.0, 0.5, 0.2222], ["Si", 0.1667, 0.8333, 0.2222], ["Si", 0.0, 0.0, 0.2222], ["Si", 0.1667, 0.3333, 0.2222], ["Si", 0.3333, 0.6667, 0.2222], ["Si", 0.3333, 0.1667, 0.2222], ["Si", 0.5, 0.5, 0.2222], ["Si", 0.6667, 0.8333, 0.2222], ["Si", 0.5, 1.0, 0.2222], ["Si", 0.6667, 0.3333, 0.2222], ["Si", 0.8333, 0.6667, 0.2222], ["Si", 0.8333, 0.1667, 0.2222], ["C", 0.1667, 0.6667, 0.2361], ["C", 0.3333, 0.0, 0.2361], ["C", 0.1667, 0.1667, 0.2361], ["C", 0.3333, 0.5, 0.2361], ["C", 0.5, 0.8333, 0.2361], ["C", 0.5, 0.3333, 0.2361], ["C", 0.6667, 0.6667, 0.2361], ["C", 0.8333, 0.0, 0.2361], ["C", 0.6667, 0.1667, 0.2361], ["C", 0.8333, 0.5, 0.2361], ["C", 0.0, 0.8333, 0.2361], ["C", 0.0, 0.3333, 0.2361], ["H", 0.1667, 0.6667, 0.2597], ["H", 0.3333, 0.0, 0.2597], ["H", 0.1667, 0.1667, 0.2597], ["H", 0.3333, 0.5, 0.2597], ["H", 0.5, 0.8333, 0.2597], ["H", 0.5, 0.3333, 0.2597], ["H", 0.6667, 0.6667, 0.2597], ["H", 0.8333, 0.0, 0.2597], ["H", 0.6667, 0.1667, 0.2597], ["H", 0.8333, 0.5, 0.2597], ["H", 0.0, 0.8333, 0.2597], ["H", 0.0, 0.3333, 0.2597], ["O", 0.0896, 0.5303, 0.8954], ["Y", 0.6412, 0.4816, 0.9235], ["O", 0.2517, 0.7773, 0.7054], ["Al", 0.6683, 0.0238, 0.9461], ["N", 0.2052, 0.2454, 0.707], ["O", 0.4978, 0.4892, 0.9613], ["O", 0.1716, 0.8053, 0.6412], ["Y", 0.1861, 0.8233, 0.8046], ["O", 0.8576, 0.7218, 0.7538], ["O", 0.0753, 0.4259, 0.7026], ["Y", 0.0212, 0.2246, 0.673], ["O", 0.965, 0.3169, 0.848], ["O", 0.8894, 0.5351, 0.7118], ["N", 0.6682, 0.8556, 0.9578], ["O", 0.346, 0.4442, 0.9079], ["O", 0.4862, 0.0446, 0.701], ["O", 0.0402, 0.2055, 0.9034], ["Y", 0.1836, 0.3712, 0.8696], ["N", 0.6624, 0.8404, 0.6456], ["Y", 0.3852, 0.34, 0.673], ["Al", 0.5253, 0.6603, 0.6619], ["Y", 0.1858, 0.1615, 0.8005], ["O", 0.0077, 0.0273, 0.6413], ["O", 0.3792, 0.8226, 0.9046], ["O", 0.6532, 0.3133, 0.6397], ["Y", 0.6547, 0.5638, 0.7291], ["N", 0.379, 0.149, 0.8985], ["Y", 0.1217, 0.9785, 0.8676], ["Y", 0.0727, 0.4727, 0.7981], ["O", 0.0327, 0.6101, 0.8341], ["Y", 0.5062, 0.0374, 0.8784], ["Y", 0.0268, 0.6496, 0.932], ["O", 0.834, 0.1685, 0.6415], ["O", 0.6512, 0.7255, 0.8121], ["O", 0.6262, 0.2349, 0.8496], ["Y", 0.7824, 0.104, 0.7555], ["Al", 0.9189, 0.3933, 0.7216], ["O", 0.9285, 0.3538, 0.759], ["O", 0.6057, 0.9078, 0.8558], ["O", 0.8218, 0.1681, 0.9653], ["O", 0.4145, 0.9704, 0.7952], ["N", 0.5729, 0.3635, 0.7014], ["Y", 0.4301, 0.5144, 0.8017], ["Y", 0.4042, 0.9265, 0.744], ["O", 0.4281, 0.5139, 0.8515], ["O", 0.4385, 0.3004, 0.8071], ["Y", 0.7727, 0.4853, 0.6674], ["O", 0.9899, 0.4957, 0.6429], ["O", 0.6554, 0.6828, 0.9108], ["Y", 0.8636, 0.8658, 0.9286], ["Y", 0.4524, 0.6676, 0.9313], ["O", 0.7227, 0.0956, 0.8022], ["Y", 0.0559, 0.7347, 0.7325], ["O", 0.2824, 0.9067, 0.852], ["O", 0.3137, 0.659, 0.8188], ["N", 0.1975, 0.1972, 0.8476], ["Y", 0.2873, 0.9712, 0.6717], ["Y", 0.3221, 0.9806, 0.9365], ["Y", 0.2483, 0.6997, 0.8645], ["O", 0.4738, 0.5335, 0.7547], ["Y", 0.9555, 0.32, 0.9314], ["O", 0.8334, 0.6609, 0.9591], ["Y", 0.2369, 0.2442, 0.9318], ["O", 0.5795, 0.8909, 0.7573], ["O", 0.1482, 0.6646, 0.7692], ["O", 0.874, 0.9084, 0.875], ["O", 0.3268, 0.1572, 0.6419], ["Y", 0.8376, 0.087, 0.8663], ["Y", 0.6532, 0.6987, 0.8626], ["O", 0.0612, 0.8473, 0.9101], ["O", 0.0094, 0.0104, 0.9622], ["O", 0.823, 0.4407, 0.9151], ["O", 0.9591, 0.0552, 0.7711], ["Y", 0.0672, 0.0426, 0.7289], ["O", 0.8761, 0.0289, 0.7018], ["O", 0.3162, 0.6595, 0.9647], ["O", 0.1581, 0.8158, 0.9653], ["O", 0.3827, 0.5602, 0.6894], ["O", 0.483, 0.9934, 0.6409], ["O", 0.9953, 0.4887, 0.9652], ["O", 0.6813, 0.5063, 0.8714], ["Y", 0.865, 0.8517, 0.6703], ["O", 0.3266, 0.1585, 0.9644], ["O", 0.6707, 0.6629, 0.6881], ["O", 0.7253, 0.0955, 0.9088], ["Y", 0.8619, 0.841, 0.7905], ["O", 0.0527, 0.9194, 0.8181], ["Y", 0.5776, 0.1933, 0.8003], ["Y", 0.5465, 0.8688, 0.8075], ["Y", 0.4537, 0.3144, 0.8587], ["O", 0.1421, 0.328, 0.9633], ["O", 0.0649, 0.89, 0.6972], ["Y", 0.193, 0.6109, 0.6698], ["O", 0.1876, 0.349, 0.6413], ["O", 0.7723, 0.2334, 0.7062], ["O", 0.205, 0.3738, 0.7853], ["O", 0.513, 0.5119, 0.6399], ["O", 0.1871, 0.9515, 0.759], ["O", 0.3663, 0.6684, 0.6396], ["O", 0.8424, 0.6755, 0.6401], ["Al", 0.5989, 0.2222, 0.7151], ["Y", 0.6561, 0.0298, 0.6697], ["N", 0.514, 0.0248, 0.9617], ["Y", 0.2665, 0.4475, 0.7306], ["Y", 0.8599, 0.4456, 0.8653], ["O", 0.5897, 0.172, 0.7526]]}, "definitions": "The barrier for holes is the channel's valence edge less the insulator's, and that for electrons is the insulator's conduction edge less the channel's. By our own rule, the glass's valence edge passes over one filled level for every 20 anions, which in oxides usually puts it 0.2 to 0.7 eV under the highest, and with nitrogen can put it further. Its conduction edge passes over up to as many empty levels that are spread over fewer than ten atoms.", "run_times": ["r²SCAN and HSE06 on the channel's crystal (8 atoms): 8 s on 16 vCPUs (Intel Xeon).", "melt, quench and vibrations of the glass with PET-MAD, 6 runs (102 atoms): 2,428 to 3,088 s each on 4 vCPUs (AMD EPYC).", "r²SCAN relaxation of the glass in the DFT code, 6 runs (102 atoms): 143 to 915 s each on 16 vCPUs (AMD EPYC, Intel Xeon).", "levels of the glass in the DFT code, once with HSE06 and twice with dielectric-dependent PBE0, 6 runs (102 atoms): 200 to 409 s each on 16 vCPUs (AMD EPYC, Intel Xeon).", "melt and quench of the insulator on the channel with PET-MAD, 10 runs (274 atoms): 835 to 1,970 s each on 16 vCPUs (AMD EPYC, Intel Xeon).", "r²SCAN relaxation of the stack in the DFT code, 10 runs (370 atoms): 200 to 392 s each on 16 vCPUs (AMD EPYC, Intel Xeon)."]}